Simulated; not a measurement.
{"formula": "NaLiHSiB3O8", "space_group": "P2_1/c", "property": "the elastic constants, and the bulk, shear and Young's moduli", "method": {"name": "small strains, starting from the crystal as relaxed in r²SCAN", "program": "VASP 6.6.1", "run_in": "r²SCAN", "as_run": ["VASP strained the relaxed crystal, in r²SCAN."], "in_general": "The cell is strained slightly along each independent direction, its atoms are relaxed, and the elastic constants are read from the stresses, in the ground state's own method and magnetic order. The moduli are Hill's means for a dense polycrystal at 0 K. They say how a perfect crystal gives at first, and nothing of when it yields or breaks. Our DFT code, VASP or ABINIT gives the forces and stresses, and our own scripts fit the constants to them. Outside our DFT code they also relax the atoms, and they correct VASP's stress for its cutoff."}, "notes": ["VASP strained the relaxed crystal, in r²SCAN."], "structure": {"cell": {"a": 6.74, "b": 13.81, "c": 7.669, "beta": 124.19}, "sites": [["Na", "4e", 0.0274, 0.008, 0.2445], ["Li", "4e", 0.4585, 0.1986, 0.1289], ["H", "4e", 0.3093, 0.6147, 0.0523], ["Si", "4e", 0.0432, 0.7476, 0.7076], ["B", "4e", 0.2329, 0.1514, 0.6848], ["B", "4e", 0.3182, 0.6501, 0.5826], ["B", "4e", 0.4638, 0.0054, 0.7144], ["O", "4e", 0.0283, 0.1535, 0.7083], ["O", "4e", 0.1239, 0.658, 0.3594], ["O", "4e", 0.1868, 0.2222, 0.5222], ["O", "4e", 0.2478, 0.0513, 0.6186], ["O", "4e", 0.2748, 0.7159, 0.7085], ["O", "4e", 0.3184, 0.5464, 0.6452], ["O", "4e", 0.4535, 0.1731, 0.883], ["O", "4e", 0.467, 0.5913, 0.1648]], "relaxed_in": "r²SCAN", "starting_structure": "a measured one from the Crystallography Open Database"}, "values": {"bulk_modulus_in_GPa": 59, "shear_modulus_in_GPa": 38, "Young's_modulus_in_GPa": 94}, "notes_on_the_results": {"notes": ["Elastic constants in GPa (atoms relaxed under strains of about 1%, x along a and y in the plane of a and b): C₁₁ = 126, C₁₂ = 28.5, C₁₃ = 13.9, C₂₂ = 111, C₂₃ = 42.7, C₃₃ = 135, C₄₄ = 34.4, C₅₅ = 44.6, C₆₆ = 30.6, C₁₅ = 6.6, C₂₅ = 3.3, C₃₅ = 17.4, C₄₆ = 12.8.", "A polycrystal, by Hill's mean: bulk modulus 59.2 GPa, shear modulus 38.2 GPa, Young's modulus 94.3 GPa, Poisson's ratio 0.23."]}, "run_times": {"this_calculation": ["The learned potential PET-OMat, finite-difference Hessian to precondition DFT's relaxation, 9 runs (60 atoms): 19 to 43 s each on 4 vCPUs (AMD EPYC), summing to 5.0 min.", "VASP, r²SCAN relaxation in a fixed cell for the elastic constants, 9 runs (60 atoms, 40 k-points): from 30 min (4 steps) to 98 min (10 steps) on 32 vCPUs (AMD EPYC), summing to 9.1 h.", "Together these used 293 vCPU-hours."]}}